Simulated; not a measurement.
{"formula": "C16H28MnN10O10", "space_group": "P-1", "property": "effective masses", "method": {"name": "r²SCAN+rVV10 without spin–orbit coupling or phonons, as the bare bands' conductivity masses, averaged over each edge's carriers at 300 K", "program": "The DFT code and BoltzTraP2 26.3.1"}, "notes": ["A carrier's mass is the harmonic mean over directions.", "The distance to the next band is the least at one k-point, among the states within 0.1 eV of the edge.", "A density-of-states mass is that of one band with both spins which would hold as many carriers.", "The moments are held in their order, which a real crystal may have lost at 300 K. Another order, even of nearly the same energy, can halve or double a heavy mass.", "Values are capped at 50 mₑ. A heavier mass is only rough, and the interpolation's noise can make it far too light.", "Coordinates of k are in the reciprocal axes of the conventional cell.", "The remaining notes are on the crystal's structure and ground state.", "Without a U, the gap in r²SCAN+rVV10 of a compound with moments on an open d shell can be several times too narrow.", "r²SCAN+rVV10 can choose the wrong magnetic order, or give one to a crystal that really has none."], "caution": "Some of these results are doubtful; see the notes after them.", "values": {"electron_mass_mₑ": 18, "electron_masses_by_direction_mₑ": {"at 9° from a": 7.3, "at 3° from b": 40, "normal to the ab plane": "over 50"}, "electron_density_of_states_mass_mₑ": 12, "effective_density_of_conduction_states_at_300_K_per_cm3": 1.1e+21, "conduction_bottom_at": "zone-boundary point k = (0.5, 0, 0)", "distance_to_the_next_conduction_band_of_its_spin_eV": 0.03, "distance_to_the_conduction_bottom_of_the_other_spin_eV": 0.0, "hole_mass_mₑ": "over 50", "hole_masses_by_direction_mₑ": {"at 14° from [10−1]": "over 50", "at 20° from the normal to the bc plane": "over 50", "at 7° from the normal to the ac plane": "over 50"}, "hole_density_of_states_mass_mₑ": 14, "effective_density_of_valence_states_at_300_K_per_cm3": 1.3e+21, "valence_top_at": "zone-boundary point k = (0.5, 0, −0.5)", "distance_to_the_next_valence_band_of_its_spin_eV": 0.27, "distance_to_the_valence_top_of_the_other_spin_eV": 1.59}, "structure": {"cell": {"a": 7.55, "b": 9.028, "c": 9.112, "alpha": 95.95, "beta": 106.97, "gamma": 96.16}, "sites": [["Mn", "1a", 0, 0, 0], ["C", "2i", 0.0764, 0.857, 0.3181], ["C", "2i", 0.1411, 0.7887, 0.5867], ["C", "2i", 0.2503, 0.0725, 0.3621], ["C", "2i", 0.2554, 0.6633, 0.6005], ["C", "2i", 0.276, 0.0221, 0.5022], ["C", "2i", 0.3995, 0.6363, 0.7231], ["C", "2i", 0.4366, 0.3171, 0.8613], ["C", "2i", 0.454, 0.6001, 0.2308], ["O", "2i", 0.0084, 0.5378, 0.8173], ["O", "2i", 0.1178, 0.2357, 0.0615], ["O", "2i", 0.257, 0.9622, 0.9463], ["O", "2i", 0.3095, 0.3775, 0.8959], ["O", "2i", 0.4836, 0.1929, 0.8966], ["N", "2i", 0.1253, 0.9685, 0.2476], ["N", "2i", 0.1645, 0.885, 0.4722], ["N", "2i", 0.2121, 0.5411, 0.4897], ["N", "2i", 0.3196, 0.4406, 0.5373], ["N", "2i", 0.4343, 0.4982, 0.6785], ["H", "2i", 0.0213, 0.2435, 0.7369], ["H", "2i", -0.0067, 0.7417, 0.5531], ["H", "2i", 0.0574, 0.4927, 0.2941], ["H", "2i", 0.0556, 0.3147, 0.1018], ["H", "2i", 0.1281, 0.5007, 0.8397], ["H", "2i", 0.1879, 0.2842, 0.9994], ["H", "2i", 0.1751, 0.8591, 0.6986], ["H", "2i", 0.309, 0.1772, 0.3366], ["H", "2i", 0.3373, 0.0516, 0.9362], ["H", "2i", 0.3381, 0.9028, 0.0135], ["H", "2i", 0.3615, 0.0683, 0.6184], ["H", "2i", 0.3258, 0.5348, 0.1509], ["H", "2i", 0.4155, 0.6804, 0.3097], ["H", "2i", 0.4738, 0.7007, 0.8348]], "relaxed_in": "r²SCAN+rVV10", "starting_structure": "a measured one from the Crystallography Open Database"}, "ground_state": {"method": "r²SCAN+rVV10", "program": "dft", "energy_above_hull_meV_per_atom": 193, "magnetic_order": "ferromagnetic", "kind_of_order_is_decided_in_this_method": false}, "notes_on_the_results": {"notes": ["The conduction band comes within 0.02 eV of its bottom at the zone-boundary point k = (0.5, 0, −0.5) too.", "Electrons, whose edge lies at the zone-boundary point k = (0.5, 0, 0): 7.28 mₑ at 9° from a, 40.2 at 3° from b and 400 normal to the ab plane, with a harmonic mean of 18.2. Their band comes within 0.02 eV of that edge at the zone-boundary point k = (0.5, 0, −0.5), where the gap counts as direct. Their density-of-states mass, that of one band with both spins which would hold as many carriers as all their valleys do, is 12.1 mₑ. At the edge's own wavevector, the next band of its spin lies 0.26 eV higher. Among the states within 0.1 eV of the edge, that vertical distance falls to about 0.03 eV. The other spin's edge lies at about the same level.", "Holes, whose edge lies at the zone-boundary point k = (0.5, 0, −0.5): 250 mₑ at 14° from [10−1], 520 at 20° from the normal to the bc plane and 2100 at 7° from the normal to the ac plane, with a harmonic mean of 470. Their density-of-states mass, that of one band with both spins which would hold as many carriers as all their valleys do, is 13.8 mₑ. At the edge's own wavevector, the next band of its spin lies 0.28 eV lower. Among the states within 0.1 eV of the edge, that vertical distance falls to about 0.27 eV. The other spin's edge lies about 1.59 eV lower.", "The gap of these bands, 2.43 eV, is well under HSE06's, 4.27, so their edges may be other states than the real ones, or have other shapes.", "The remaining notes are on the crystal's structure and ground state.", "Its volume ends 6% smaller than in the measured structure from which it began. The calculation leaves out thermal and zero-point expansion.", "The magnetic order is undecided, since the lowest states are too close to rank with confidence. The spins lie 7.6 Å or more apart and hardly couple, so they would be paramagnetic at all but the lowest temperatures."], "on_the_method": {"known_error": "We have no test on magnets or on crystals of molecules or on bands as narrow as its electrons' and holes', whose masses depend strongly on the functional, and whose real carriers often hop as small polarons."}}, "run_times": {"this_property": ["r²SCAN+rVV10 single point with band energies, 6 runs (65 atoms, 72 k-points, spin-polarised): from 32 s (bands at 2 k-points) to 1.8 min (bands at 7 k-points) on 16 vCPUs, summing to 7.4 min.", "BoltzTraP2, band interpolation and Boltzmann transport (65 atoms, 6 bands, 218 irreducible k-points): 3 s on 4 vCPUs (AMD EPYC).", "Together these used 2.0 vCPU-hours."]}}